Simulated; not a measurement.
{"material": "amorphous SiO₂/largely crystalline HfO₂ with an oxide layer of 50% Al and 50% Dy", "family": "dipole layers between amorphous silica and largely crystalline hafnia", "design": {"dopant": "Al", "codopant": "Dy", "share": 50}, "added_cations_1e14_per_cm2": {"Al": 3.63, "Dy": 3.63}, "method": "Learned potentials made this structure. NEP89 quenched the two films, and PET-MAD relaxed them, and then, with every mass set to 25 u, melted the middle of the stack at 5000 K, held it at 3200 K for 4.5 ps, cooled it to 1400 K in 9 ps and then to 100 K, and relaxed it. r²SCAN in our DFT code at 500 eV (PAW, Γ point, dipole correction) then relaxed it for up to 12 steps, towards 0.12 eV/Å. Atoms tagged 0 stayed where the potentials put them, and those tagged 2 moved as one body. The undoped stacks' and crystalline oxides' values were calculated beforehand in our DFT code, with the same PAW files. A threshold shift is the vacuum step of a blank, which is the same stack with a layer of HfO₂, less this stack's. The learned potential is poor for open 4f shells, so it melted Y in place of Dy, and only the DFT relaxation tells the two apart. There Dy is trivalent, with its 4f electrons held in the core, so their levels are left out of the gap.", "check_against_measurements": "This method missed its check: for six elements, differences between mean shifts were 0.32 V off, where 0.25 was allowed and predicting no change gives 0.44. That supports a large change's direction, and not its size. The other quantities are unchecked. Measured with Al alone, in other stacks: +40 mV for each 10¹⁴/cm² (Suarez-Segovia et al., IEEE Electron Device Letters), and +0.12 V for 0.56 nm of its oxide (Zheng et al., IEEE Transactions on Electron Devices, 2022). Measured with Dy alone, in other stacks: about −0.25 V from a 1 nm cap, of which an unknown share reached the interface (Van Elshocht et al., Journal of Vacuum Science and Technology B 27, 209, 2009).", "limits": "There is no silicon channel, gate metal or fixed charge, and the layer was put at the interface by hand. The potentials have no explicit long-range electrostatics. PET-MAD's energies favour large dipoles more than r²SCAN's do, so it probably exaggerates differences between layers. The slab's free faces can set its gap. The melt's height is fixed by an assumed volume for each oxide, which the added thickness mostly repeats.", "note": "This is one small glass. Its step scatters from glass to glass by 0.6 to 1.2 V, depending on the layer, so only the mean of many is a prediction. A state's shares are as our DFT code divides it among the atoms, and another division would give other shares.", "caution": "Some of these results are doubtful; see the notes after them.", "zero_of_the_shifts": "The blank only adds HfO₂ to HfO₂, which should shift nothing, yet its vacuum step lies 0.26 ± 0.05 V from that of the stack with no layer, for an unknown cause. So the zero of these shifts is unsure by about that much, and those from the blank were mostly more negative than the measured ones. This layer's mean shift is negative from the blank and positive from the stack with no layer, so the calculation doesn't show which way it moves a threshold.", "threshold_shift_of_all_cells_V": {"mean": -0.203, "standard_error": 0.077, "cells": 127, "mean_from_the_stack_with_no_layer": 0.067}, "r2SCAN": {"vacuum_step_hafnia_less_silica_eV": -2.062, "slab_gap_eV": 3.561, "highest_filled_state_shares": {"O": 0.95, "Si": 0.03, "Hf": 0.0, "Dy": 0.01, "Al": 0.0}, "lowest_empty_state_shares": {"O": 0.4, "Si": 0.0, "Hf": 0.6, "Dy": 0.0, "Al": 0.0}, "threshold_shift_V": 0.286, "largest_force_left_eV_per_angstrom": 0.1, "dopants": {"Al": {"effective_coordination_number": 4.06, "oxygen_bond_angstrom": 1.795, "share_of_its_oxygens_on_Si": 0.35, "share_of_its_oxygens_on_Hf": 0.71}, "Dy": {"effective_coordination_number": 5.72, "oxygen_bond_angstrom": 2.289, "share_of_its_oxygens_on_Si": 0.58, "share_of_its_oxygens_on_Hf": 0.69}}, "Si_O_Si_bridges": 40, "oxygens_on_one_Si": 17, "O_O_bonds": 0}, "structure_from_the_learned_potentials": {"cell_angstrom": [10.5, 10.5, 29.0], "elements": "O O Si O Si Si Si O O O O Si O O O O O O O Si O Si O Si O Si Si O O Si O Si O O O O O Si O O Si O Si Si O O Si O O O O Si Si O O O Si O Si O O O O O O O O Si O Si Si O O O O O Hf O O Hf Hf Hf O O Hf O O O O O Hf O O Hf Hf Hf Hf O O O O O Hf O Hf O O O Hf O O O O O O O Hf Hf Hf Hf Hf O Hf Hf O O O O O O Hf O O Hf O O O Hf O O Hf O O O Dy O Dy O O O Dy O Al Al Dy Al O O O O O Al O O", "tags": "10101110010010010110101010010010010000111011101000000100111001110110001011212111111121122221121212111121122121122222111111212111111121111221111111111111111111111111", "positions_angstrom": [[3.573, 0.969, 9.675], [4.858, 1.587, 7.504], [4.866, 6.764, 9.427], [4.294, 5.002, 6.583], [0.477, 2.843, 11.43], [2.954, 1.063, 11.148], [6.064, 7.78, 11.993], [9.667, 4.363, 5.987], [8.791, 8.791, 8.13], [10.001, 1.529, 11.794], [9.619, 6.216, 7.65], [8.195, 3.984, 6.608], [4.11, 5.648, 10.326], [8.882, 0.385, 5.036], [7.023, 5.058, 6.252], [10.267, 3.688, 10.244], [2.601, 3.229, 5.771], [2.235, 10.337, 11.954], [7.945, 2.697, 10.581], [2.325, 1.642, 5.872], [4.865, 8.731, 12.841], [7.65, 1.052, 5.881], [7.654, 1.75, 14.48], [9.894, 7.629, 8.387], [6.936, 7.789, 13.491], [5.708, 5.776, 6.839], [1.197, 8.036, 6.111], [0.717, 3.566, 12.852], [0.794, 8.129, 7.708], [0.125, 5.529, 6.556], [5.297, 7.888, 10.497], [8.999, 10.402, 8.136], [2.305, 1.253, 7.475], [5.802, 6.08, 12.35], [0.942, 1.291, 5.129], [7.701, 0.554, 7.433], [5.988, 5.991, 8.427], [3.509, 1.893, 8.382], [6.536, 3.968, 14.073], [9.079, 7.042, 14.837], [4.513, 5.098, 11.815], [0.524, 9.231, 5.258], [10.003, 7.417, 13.53], [7.633, 3.271, 15.078], [2.576, 2.1, 14.286], [8.339, 3.732, 8.204], [1.328, 3.129, 14.316], [3.242, 3.494, 8.391], [4.696, 9.592, 6.948], [5.389, 7.23, 6.178], [7.774, 2.646, 5.829], [4.857, 0.524, 6.246], [4.173, 8.086, 6.855], [8.228, 5.341, 10.34], [3.883, 7.493, 8.349], [3.593, 0.827, 5.263], [8.688, 3.91, 9.778], [3.31, 5.368, 12.867], [8.749, 6.766, 10.944], [1.544, 5.079, 7.216], [6.196, 0.616, 5.348], [7.454, 0.551, 11.841], [4.271, 1.047, 12.078], [9.93, 7.33, 9.982], [0.556, 6.672, 5.49], [9.138, 0.457, 9.636], [1.919, 2.301, 10.996], [10.387, 0.167, 5.616], [2.803, 8.039, 5.995], [2.924, 4.26, 6.986], [8.558, 1.197, 10.949], [10.269, 0.291, 7.226], [2.816, 2.751, 21.285], [7.769, 9.52, 19.551], [6.141, 4.544, 22.141], [2.023, 1.931, 17.053], [1.866, 6.291, 23.117], [5.07, 6.309, 20.729], [10.378, 5.923, 19.202], [1.927, 6.564, 19.109], [7.386, 5.898, 14.018], [6.482, 0.813, 15.95], [5.811, 4.804, 18.126], [8.554, 8.012, 21.219], [9.552, 1.042, 22.895], [7.666, 2.768, 19.334], [0.71, 8.358, 19.599], [6.14, 1.044, 22.148], [8.338, 2.792, 23.242], [3.196, 8.042, 23.079], [7.029, 6.297, 21.522], [6.378, 6.284, 15.648], [5.018, 3.612, 11.712], [1.867, 9.788, 23.121], [4.138, 8.0, 21.294], [7.03, 2.793, 21.523], [0.121, 1.874, 17.024], [8.336, 6.286, 23.238], [8.484, 1.033, 21.094], [8.314, 5.619, 17.362], [9.224, 8.294, 17.462], [2.152, 9.784, 17.212], [9.553, 4.543, 22.882], [4.704, 9.948, 16.565], [5.755, 2.909, 18.201], [3.192, 1.04, 23.068], [0.115, 2.784, 22.179], [0.08, 0.74, 18.899], [7.03, 9.794, 21.526], [8.551, 4.448, 21.108], [2.573, 6.461, 21.223], [8.335, 9.788, 23.248], [0.114, 6.29, 22.182], [0.114, 9.788, 22.19], [6.139, 8.044, 22.149], [0.827, 4.537, 23.955], [3.95, 4.574, 21.058], [4.052, 1.093, 21.181], [5.065, 9.437, 18.46], [8.803, 4.602, 19.024], [3.302, 0.962, 15.913], [0.159, 2.153, 14.992], [9.552, 8.042, 22.891], [9.264, 7.748, 19.294], [3.194, 4.544, 23.067], [7.676, 6.336, 19.574], [4.77, 2.122, 16.634], [2.622, 9.882, 21.223], [5.182, 2.806, 20.292], [2.986, 4.922, 19.309], [1.805, 8.41, 15.806], [3.393, 8.23, 19.222], [0.826, 1.042, 23.964], [8.412, 0.779, 18.984], [3.364, 7.217, 15.163], [1.422, 6.879, 17.12], [5.913, 7.82, 17.776], [1.865, 2.789, 23.115], [0.825, 8.037, 23.963], [5.192, 9.73, 20.571], [1.793, 10.056, 19.186], [10.057, 3.62, 17.694], [6.424, 0.713, 18.158], [3.565, 0.592, 19.197], [10.184, 5.61, 16.234], [5.095, 0.601, 14.401], [6.084, 2.068, 12.69], [8.89, 0.62, 16.952], [9.331, 6.326, 12.452], [10.069, 8.827, 12.822], [5.469, 8.246, 15.117], [0.059, 9.506, 15.361], [8.983, 9.422, 16.183], [3.895, 10.164, 13.144], [0.554, 0.082, 13.423], [6.614, 6.217, 17.456], [7.311, 9.521, 15.646], [1.585, 4.57, 15.061], [0.991, 7.004, 14.168], [7.566, 7.797, 11.152], [2.665, 9.89, 14.507], [2.501, 5.952, 14.241], [7.206, 2.876, 16.612], [8.804, 4.381, 14.915]]}, "structure_after_r2SCAN": {"cell_angstrom": [10.5, 10.5, 29.0], "elements": "O O Si O Si Si Si O O O O Si O O O O O O O Si O Si O Si O Si Si O O Si O Si O O O O O Si O O Si O Si Si O O Si O O O O Si Si O O O Si O Si O O O O O O O O Si O Si Si O O O O O Hf O O Hf Hf Hf O O Hf O O O O O Hf O O Hf Hf Hf Hf O O O O O Hf O Hf O O O Hf O O O O O O O Hf Hf Hf Hf Hf O Hf Hf O O O O O O Hf O O Hf O O O Hf O O Hf O O O Dy O Dy O O O Dy O Al Al Dy Al O O O O O Al O O", "tags": "10101110010010010110101010010010010000111011101000000100111001110110001011212111111121122221121212111121122121122222111111212111111121111221111111111111111111111111", "positions_angstrom": [[3.594, 0.957, 9.662], [4.858, 1.587, 7.504], [4.884, 6.778, 9.42], [4.294, 5.002, 6.583], [0.527, 2.849, 11.412], [3.031, 1.079, 11.145], [6.136, 7.788, 11.968], [9.667, 4.363, 5.987], [8.791, 8.791, 8.13], [10.066, 1.526, 11.786], [9.619, 6.216, 7.65], [8.195, 3.984, 6.608], [4.129, 5.68, 10.341], [8.882, 0.385, 5.036], [7.023, 5.058, 6.252], [10.31, 3.664, 10.21], [2.601, 3.229, 5.771], [2.346, 10.342, 11.962], [7.995, 2.687, 10.608], [2.325, 1.642, 5.872], [4.958, 8.747, 12.821], [7.65, 1.052, 5.881], [7.782, 1.777, 14.43], [9.894, 7.629, 8.387], [7.023, 7.804, 13.47], [5.708, 5.776, 6.839], [1.197, 8.036, 6.111], [0.756, 3.595, 12.826], [0.794, 8.129, 7.708], [0.125, 5.529, 6.556], [5.361, 7.895, 10.477], [8.999, 10.402, 8.136], [2.305, 1.253, 7.475], [5.866, 6.097, 12.342], [0.942, 1.291, 5.129], [7.701, 0.554, 7.433], [5.988, 5.991, 8.427], [3.509, 1.893, 8.382], [6.65, 3.986, 14.048], [9.181, 7.075, 14.808], [4.586, 5.108, 11.802], [0.524, 9.231, 5.258], [10.108, 7.426, 13.498], [7.766, 3.293, 15.035], [2.654, 2.128, 14.23], [8.339, 3.732, 8.204], [1.401, 3.154, 14.274], [3.242, 3.494, 8.391], [4.696, 9.592, 6.948], [5.389, 7.23, 6.178], [7.774, 2.646, 5.829], [4.857, 0.524, 6.246], [4.173, 8.086, 6.855], [8.28, 5.324, 10.353], [3.883, 7.493, 8.349], [3.593, 0.827, 5.263], [8.72, 3.894, 9.77], [3.392, 5.33, 12.875], [8.81, 6.753, 10.932], [1.544, 5.079, 7.216], [6.196, 0.616, 5.348], [7.521, 0.521, 11.842], [4.37, 1.074, 12.042], [9.981, 7.331, 9.977], [0.556, 6.672, 5.49], [9.18, 0.463, 9.629], [1.98, 2.305, 11.019], [10.387, 0.167, 5.616], [2.803, 8.039, 5.995], [2.924, 4.26, 6.986], [8.619, 1.181, 10.954], [10.269, 0.291, 7.226], [2.946, 2.778, 21.238], [7.938, 9.56, 19.51], [6.293, 4.577, 22.091], [2.15, 1.942, 17.006], [2.018, 6.323, 23.068], [5.219, 6.337, 20.688], [10.516, 5.95, 19.145], [2.049, 6.591, 19.063], [7.477, 5.918, 13.992], [6.607, 0.845, 15.892], [5.959, 4.821, 18.117], [8.701, 8.046, 21.176], [9.704, 1.075, 22.846], [7.796, 2.796, 19.292], [0.844, 8.388, 19.574], [6.292, 1.077, 22.098], [8.49, 2.824, 23.192], [3.348, 8.075, 23.029], [7.181, 6.329, 21.473], [6.474, 6.324, 15.626], [5.126, 3.638, 11.664], [2.019, 9.821, 23.072], [4.284, 8.031, 21.24], [7.182, 2.826, 21.473], [0.254, 1.913, 16.992], [8.488, 6.319, 23.188], [8.635, 1.072, 21.049], [8.423, 5.645, 17.315], [9.361, 8.308, 17.413], [2.29, 9.784, 17.192], [9.705, 4.575, 22.833], [4.831, 9.986, 16.516], [5.883, 2.924, 18.154], [3.344, 1.073, 23.019], [0.267, 2.817, 22.13], [0.22, 0.766, 18.86], [7.182, 9.827, 21.476], [8.707, 4.478, 21.056], [2.722, 6.491, 21.18], [8.487, 9.821, 23.199], [0.266, 6.322, 22.132], [0.266, 9.821, 22.141], [6.291, 8.077, 22.1], [0.979, 4.57, 23.906], [4.081, 4.608, 20.994], [4.2, 1.126, 21.133], [5.194, 9.488, 18.406], [8.935, 4.631, 18.962], [3.434, 1.005, 15.851], [0.253, 2.166, 14.964], [9.704, 8.075, 22.842], [9.409, 7.783, 19.251], [3.346, 4.577, 23.018], [7.826, 6.369, 19.534], [4.898, 2.147, 16.593], [2.771, 9.914, 21.181], [5.317, 2.832, 20.255], [3.107, 4.943, 19.266], [1.927, 8.438, 15.768], [3.523, 8.262, 19.19], [0.978, 1.075, 23.915], [8.554, 0.82, 18.932], [3.466, 7.23, 15.124], [1.557, 6.913, 17.09], [6.029, 7.851, 17.755], [2.018, 2.822, 23.066], [0.977, 8.069, 23.913], [5.347, 9.765, 20.522], [1.929, 10.079, 19.146], [10.187, 3.662, 17.64], [6.56, 0.74, 18.117], [3.704, 0.624, 19.152], [10.302, 5.659, 16.196], [5.206, 0.651, 14.353], [6.19, 2.097, 12.649], [9.036, 0.639, 16.913], [9.415, 6.334, 12.435], [10.2, 8.832, 12.785], [5.568, 8.271, 15.084], [0.182, 9.532, 15.325], [9.104, 9.446, 16.144], [3.997, 10.186, 13.099], [0.655, 0.101, 13.395], [6.726, 6.246, 17.424], [7.427, 9.55, 15.627], [1.663, 4.58, 15.041], [1.088, 7.006, 14.149], [7.634, 7.788, 11.138], [2.796, 9.91, 14.485], [2.592, 5.956, 14.229], [7.336, 2.89, 16.57], [8.922, 4.418, 14.88]]}, "notes_on_the_results": {"known_limit": "Where our DFT code holds a lanthanide's 4f shell in the core, it uses pslibrary's PAW files with an added f projector. That projector was set by agreement with VASP, so a repeat in VASP isn't wholly independent. "}, "run_times": ["melt and quench of 2 cells with the learned potential PET-MAD, 64 runs (164 atoms): 2,225 to 6,183 s each on 4 vCPUs (AMD EPYC, Intel Xeon).", "r²SCAN relaxation in our DFT code, 128 runs (164 atoms): 113 to 864 s each on 16 vCPUs (AMD EPYC, Intel Xeon).", "HSE06 single point in our DFT code, 4 runs (164 atoms): 510 to 821 s each on 16 vCPUs (AMD EPYC, Intel Xeon)."]}